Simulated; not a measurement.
{"formula": "Na5CuO2S", "space_group": "P4/mmm", "property": "refractive index and optical absorption", "method": {"name": "r²SCAN by independent particles, moved to HSE06's gap, without excitons, local fields, phonons or spin–orbit coupling", "program": "dft", "known_error": "In our tests on 54 crystals with direct gaps over 1.2 eV, it missed the refractive index measured below the gap by 3% on average, while Abbe numbers were about a quarter too high, and absorption near the edge was often only half the measured."}, "notes": ["The onsets share the error of HSE06's gap. In our tests on 80 compounds of Cu or Ag, HSE06 missed the measured gap by 0.35 eV on average, and was usually too narrow.", "The remaining notes are on the crystal's structure and ground state.", "r²SCAN puts Cu's and Ag's filled d levels too high, so such a compound's gap is typically 0.6 to 1.1 eV too narrow, and can close."], "structure": {"cell": {"a": 4.519, "c": 8.097}, "sites": [["Na", "1a", 0, 0, 0], ["Na", "4i", 0, 0.5, 0.2397], ["Cu", "1b", 0, 0, 0.5], ["O", "2g", 0, 0, 0.2797], ["S", "1c", 0.5, 0.5, 0]], "relaxed_in": "r²SCAN", "starting_structure": "a measured one from the Crystallography Open Database"}, "values": {"refractive_index_at_long_wavelengths": 1.74, "electronic_permittivity": 3.03, "refractive_index_at_589_nm": 1.8, "birefringence_at_long_wavelengths": 0.01, "birefringence_at_589_nm": 0.004, "abbe_number": 18, "onset_of_direct_absorption_at_1_per_μm_eV": 3.69, "onset_above_band_gap_eV": 0.56, "onset_of_direct_absorption_at_10_per_μm_eV": 4.69, "direct_absorption_at_589_nm_per_μm": 0, "efficiency_of_an_ideal_solar_cell_0.5_μm_thick_by_direct_absorption_percent": 0.7}, "ground_state": {"method": "r²SCAN", "program": "dft", "energy_above_hull_meV_per_atom": 0, "magnetic_order": "none"}, "notes_on_the_results": {"notes": ["Every transition is moved up by 1.29 eV, which makes the least direct gap 3.42 eV, as in HSE06. The band gap in HSE06 is 3.14 eV, and without phonons nothing is absorbed between the two.", "The transition across r²SCAN's least direct gap, at Γ, is forbidden or nearly so: its Kane energy 2|p|²/m is under 0.01 eV. The first transition at that point whose mean Kane energy is 1 eV or more lies 0.84 eV higher.", "The polarisations' onsets lie close together: their spread, from where one reaches 1 per μm to where all do, is 0.02 eV.", "Up to 10 eV, the mean ε₂, smoothed, has peaks of 4.6 at 5.1 eV, 2.9 at 6.6 eV and 3.8 at 8.0 eV.", "Sunlight (AM1.5G) offers 1.2 mA/cm² above the band gap of 3.14 eV, of which a film 500 nm thick on a mirror, with no reflection at its front, absorbs 0.3 by direct transitions. With only the radiative loss of a perfect absorber with that gap, a film's efficiency would be 0.7%."]}, "run_times": {"this_property": ["HSE06 single point with band energies (9 atoms, 75 k-points, bands at 7 k-points): 18 s on 16 vCPUs (AMD EPYC).", "r²SCAN single point with independent-particle optics, 2 runs (9 atoms, 100 k-points): 8 s (1 k-point for the optics, 15 empty bands) and 60 s (34 empty bands) on 4 vCPUs (AMD EPYC).", "Together these used 9.3 vCPU-minutes."]}}